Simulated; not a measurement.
{"formula": "Bi2(CO3)3", "space_group": "I2_13", "property": "refractive index and optical absorption", "method": {"name": "r²SCAN with spin–orbit coupling, by independent particles, with the shift that would give HSE06's gap without the coupling, and without excitons, local fields or phonons", "program": "dft", "known_error": "In our tests it missed 15 measured gaps of compounds of Tl, Pb or Bi by 0.4 eV on average, mostly too low, and eight refractive indices were 4% too high."}, "notes": ["Each transition is smeared by 0.1 eV, which limits how well an onset is placed.", "The remaining notes are on the crystal's structure and ground state.", "With spin–orbit coupling a gap in r²SCAN is usually too narrow, so it needn't be nearer the real one than the gap without."], "values": {"refractive_index_at_long_wavelengths": 1.88, "electronic_permittivity": 3.55, "refractive_index_at_589_nm": 1.94, "abbe_number": 20, "onset_of_direct_absorption_at_1_per_μm_eV": 4.36, "onset_above_band_gap_eV": 0.06, "onset_of_direct_absorption_at_10_per_μm_eV": 4.4, "direct_absorption_at_589_nm_per_μm": 0, "efficiency_of_an_ideal_solar_cell_0.5_μm_thick_by_direct_absorption_percent": 0.0}, "structure": {"cell": {"a": 9.42}, "sites": [["Bi", "8a", 0.0311, 0.0311, 0.0311], ["C", "12b", 0.3332, 0, 0.25], ["O", "12b", 0.4684, 0, 0.25], ["O", "24c", 0.0006, 0.1307, 0.2668]], "relaxed_in": "r²SCAN", "starting_structure": "a guess, made by putting other elements into another crystal's structure, and relaxing or resizing it with learned potentials"}, "ground_state": {"method": "r²SCAN", "program": "dft", "energy_above_hull_meV_per_atom": 0, "magnetic_order": "none"}, "notes_on_the_results": {"notes": ["Every transition is moved up by 0.79 eV, which without the coupling would make the least direct gap 5.19 eV, as in HSE06. The coupling narrows r²SCAN's least direct gap by 0.84 eV, to 3.56 eV, which the shift makes 4.36 eV. It narrows r²SCAN's band gap by 0.88 eV, and the same change turns the 5.17 eV in HSE06 into 4.29 eV.", "Up to 11 eV, the mean ε₂, smoothed, has peaks of 3.6 at 5.2 eV, 4.1 at 7.9 eV and 4.2 at 9.1 eV.", "Without the coupling, by the same functional and shift, absorption would reach 1 per μm at 5.24 eV, which is 0.07 eV above its band gap of 5.17 eV; the index at 589 nm would be 1.87; the Abbe number would be 28.6; a film's efficiency would be 0.0%.", "The remaining notes are on the crystal's structure and ground state.", "Without spin–orbit coupling, a wide gap in r²SCAN of an oxide of Bi is typically within about 10% of the measured edge of absorption."]}, "run_times": {"this_property": ["HSE06 single point with band energies (28 atoms, 3×3×3 k-mesh, bands at 4 k-points): 67 s on 16 vCPUs (AMD EPYC).", "r²SCAN+SOC single point with band energies (28 atoms, 3×3×3 k-mesh, with a search for the band edges over many further k-points): 30 s on 16 vCPUs (AMD EPYC).", "r²SCAN+SOC single point with independent-particle optics (28 atoms, 4×4×4 k-mesh, 16×16×16 k-mesh for the optics, 176 empty bands): 46 min on 32 vCPUs (AMD EPYC).", "r²SCAN single point with independent-particle optics (28 atoms, 4×4×4 k-mesh, 16×16×16 k-mesh for the optics, 88 empty bands): 6.9 min on 16 vCPUs (AMD EPYC).", "r²SCAN single point with independent-particle optics (28 atoms, 4×4×4 k-mesh, 88 empty bands): 5.9 min on 4 vCPUs (AMD EPYC).", "Together these used 27 vCPU-hours."]}}